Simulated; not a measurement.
{"formula": "Ba2CuMoO6", "space_group": "I4/mmm", "property": "a calculation that gave no result", "of": {"calculation": "magnetocrystalline anisotropy", "settings": {"functional": "r2SCAN", "self-consistent": false}}, "method": {"name": "magnetocrystalline anisotropy, for the crystal as relaxed in r²SCAN+U (U = 3 eV on Cu and 2.7 eV on Mo)", "program": "dft"}, "notes": ["The remaining notes are on the crystal's structure and ground state.", "In our tests on ten oxides and oxychlorides of divalent Cu, the gap in r²SCAN with a U missed measured ones by 0.4 eV on average, and was from 1.0 too narrow to 0.4 too wide.", "r²SCAN+U can choose the wrong magnetic order, or give one to a crystal that really has none.", "With a U, an order of the d orbitals can distort a crystal far more than it really does."], "structure": {"cell": {"a": 5.556, "c": 8.676}, "sites": [["Ba", "4d", 0, 0.5, 0.25], ["Cu", "2a", 0, 0, 0], ["Mo", "2b", 0, 0, 0.5], ["O", "4e", 0, 0, 0.2804], ["O", "8h", 0.2543, 0.2543, 0]], "relaxed_in": "r²SCAN+U (U = 3 eV on Cu and 2.7 eV on Mo)", "starting_structure": "a calculated one from the Alexandria database"}, "ground_state": {"method": "r²SCAN+U", "program": "dft", "energy_above_hull_meV_per_atom": 12, "magnetic_order": "antiferromagnetic"}, "notes_on_the_results": {"notes": ["The anisotropy is not settled, since second variation couldn't be solved, and self-consistent runs alone aren't made for an order of so low a symmetry. The finest k-mesh has 32 points, with a smearing of 0.05 eV.", "The remaining notes are on the crystal's structure and ground state.", "The crystal's relaxation began in space group Fm-3m with 10 atoms in the primitive cell, and didn't keep that symmetry."]}, "run_times": {"this_calculation": ["r²SCAN single point with force-theorem magnetic anisotropy, stopped by an error (20 atoms, 32 k-points, spin-polarised): 48 s on 16 vCPUs (Intel Xeon).", "r²SCAN single point (20 atoms, 32 k-points, spin-polarised): 33 s on 4 vCPUs (Intel Xeon).", "pymatgen, Ewald sums of magnetic dipoles: 2 s on 4 vCPUs (AMD EPYC).", "Together these used 15 vCPU-minutes."]}}